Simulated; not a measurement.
{"fragment": "Si", "formula": "Si", "face": "tetragonal MoSi₂(110)", "about": "Part of a network of reactions for the thermal atomic layer deposition of MoSi2 on itself. The slab was cut from the crystal at rev-vdW-DF2's lattice (a = 3.215, c = 7.867 Å), and is 6.8 Å thick, with its lowest 50% of atoms held and Mo and Si outermost. In rev-vdW-DF2 its surface energy is 8% above that of the lowest face that was tried, (112), at chemical potentials midway between those of the film's equilibria with its two neighbouring solids. In rev-vdW-DF2's tests of this slab with Cl, CO and an adatom, a finer k-mesh than the energies' moved an energy of adsorption by up to 0.005 eV (0.2%), a wider cell (where the site was the same) by 0.007 eV (0.3%), and more held layers by 0.04 eV (2.1%), where the percentages are of those energies' mean size. The film is taken to be this form of the crystal, though it may grow in another, or be amorphous.", "method": "Plane-wave PAW DFT. rev-vdW-DF2 made the structures and vibrations, from starts that learned potentials proposed, and r²SCAN+rVV10, optB88-vdW and RPBE are single points on those structures. optB88-vdW is close kin to rev-vdW-DF2, so their agreement shows little, and RPBE has no dispersion, so it binds large fragments too weakly. A star marks what is adsorbed. Each fragment is alone in its cell on a clean face, where a film that grows is crowded and rough. Energies are electronic, with no zero-point energy unless they say so. The slab is Mo28Si56, with its lowest 42 atoms held, in a cell of 1.25 nm² by 22.5 Å, with a dipole correction. Its k-mesh is 2×2 shifted for structures and 3×3 for energies, which are extrapolated from a Gaussian smearing of 0.2 eV. Each energy had a search for lower electronic states. rev-vdW-DF2's also tested for a magnet, and the other methods have spin only where it found one. Free molecules and solids were relaxed in rev-vdW-DF2 too, in cells and meshes of their own, and each method has one cutoff for them and the slab. Atoms count as bonded within 1.22 times the sum of their covalent radii plus 0.1 Å, and hollows of different stacking aren't told apart. Wavenumbers are with the slab held still, so by the reduced mass the stretch of a bond to one of its atoms is too low, by up to about half where that atom is much the lighter.", "search": "The learned potential PET-MAD relaxed 32 starts, which were made by docking it at random sites. Another learned potential relaxed 48 more starts. DFT relaxed 2 of the proposed structures.", "known_errors": ["Against 9 binding energies of H, O and small molecules on Ru, Rh and Ir, derived from measurements, the mean absolute error was 0.33 eV (29% of the mean size) in rev-vdW-DF2, 0.49 (43%) in r²SCAN+rVV10, 0.33 (29%) in optB88-vdW and 0.29 (25%) in RPBE. In rev-vdW-DF2, all of them were too strong. RPBE's error is mostly that of NH₃ and two alkanes, which it binds too weakly or not at all. In rev-vdW-DF2, 7 differences between them of over 0.2 eV (0.61 on average) were 25% off, and 100% had the right sign. So rev-vdW-DF2 missed our pass mark (0.2 eV and 25%, with differences under 50% off and 85% right in sign). Trends between faces are barely tested. No measured case had a halogen, a precursor or a large ligand, or was on Mo or a compound.", "No measured case had B, Si, P, a bare cluster or a C–C scission, and the error in an energy of formation grows with each atom.", "A random 75 early fragments were searched again, about three times as hard and from another seed. In rev-vdW-DF2 that found a state over 0.1 eV lower (3% of a mean formation energy) in 6 of them, by at most 0.8 eV. The larger ones among them had had about 50 to 65 starts on PET-MAD, where later ones have 112."], "formation_energy_eV": {"reaction": "SiH4(g) → Si* + 2 H2(g)", "rev-vdW-DF2": -0.54, "r²SCAN+rVV10": -0.49, "optB88-vdW": -0.44, "RPBE": -0.25, "range": "0.29 eV, 67% of their mean size (0.10 eV without RPBE)", "signs": "agree"}, "in_rev-vdW-DF2": {"bonded": "Si to 2 Mo and 2 Si", "bonds_to_the_slab_Å": {"Si1–Si(s)": [2.28, 2.29], "Si1–Mo(s)": [2.83, 2.83]}, "bader_charge_e": 0.07, "work_function_eV": {"clean": 4.45, "with_it": 4.61}, "d_band_centre_of_the_bonded_atoms_when_clean_eV": -0.11, "largest_move_of_a_slab_atom_Å": 0.23, "wavenumbers_cm-1": "131 301 332", "poses_and_their_eV_above_it_on_the_structures_mesh": [["Si to 2 Mo and 2 Si", 0.0], ["Si to 2 Mo and 2 Si", 0.09]], "structure_Å": "Si1 0.00 0.00 1.70; Si(s) -0.49 1.47 0.02; Si(s) 0.49 -1.47 0.02; Mo(s) -2.10 -0.76 -0.04; Mo(s) 2.10 0.76 -0.04"}, "run_times": ["a search for a fragment's poses with the learned potential PET-MAD (85 atoms): 37 s on 16 vCPUs (AMD EPYC).", "relaxations with a learned potential, and not DFT (85 atoms): 3 s on one shared H100.", "rev-vdW-DF2 relaxation of a slab, 3 runs (84 to 85 atoms): 23 to 90 s each on 16 vCPUs (AMD EPYC, Intel Xeon).", "rev-vdW-DF2 single point on a slab, with a search for lower electronic states, 3 runs (84 to 85 atoms): 35 to 436 s each on 16 vCPUs (AMD EPYC, Intel Xeon).", "r²SCAN+rVV10 single point on a slab, with a search for lower electronic states, 2 runs (84 to 85 atoms): 170 to 251 s each on 16 vCPUs (Intel Xeon).", "optB88-vdW single point on a slab, with a search for lower electronic states, 2 runs (84 to 85 atoms): 34 to 63 s each on 16 vCPUs (AMD EPYC, Intel Xeon).", "RPBE single point on a slab, with a search for lower electronic states, 2 runs (84 to 85 atoms): 27 to 101 s each on 16 vCPUs (Intel Xeon).", "rev-vdW-DF2 force constants of an adsorbate by finite differences in the DFT code (85 atoms): 90 s on 16 vCPUs (Intel Xeon)."]}